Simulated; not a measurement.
{"formula": "BaSr2CaAu", "space_group": "P4/mmm", "property": "optical response and colour of a metal", "method": {"name": "r²SCAN", "program": "dft", "known_error": "In our tests on 21 metals, its reflectance near 633 nm missed the measured one by 4 percentage points in the median, but by 19 to 28 in copper, TiN and AuAl₂, and in an earlier test by 38 in VN."}, "notes": ["The spectrum is that of independent particles, without local fields or spin–orbit coupling. The free electrons' damping isn't calculated, but taken as 0.1 eV. The transitions between bands are smeared by 0.1 eV, and their lifetimes, which would smooth peaks and dips, are left out.", "A reflectance is a flat surface's at normal incidence, and the colour is that of its mirror reflection in daylight. They and ε are means over polarisations. The film is free-standing and has that mean ε, and the sunlight is AM1.5G. The sphere is far smaller than the wavelength, and a value for a range is a mean over photon energy. The dip is the lowest clear local minimum from 390 to 750 nm, and its place is only rough.", "r²SCAN puts the filled d bands of Au too high, so any transitions from them begin too low, in a true metal by some tenths of an eV.", "The lowest plasmon is taken as the first energy at which ε₁ rises through zero with an ε₂ under 2, or under 5 if that zero is sharp. The strongest peak of energy loss can lie far higher."], "values": {"unscreened_plasma_energy_of_free_electrons_eV": 2.55, "least_unscreened_plasma_energy_over_polarisations_eV": 2.49, "polarisation_of_plasmon_and_onset": "none, as they are those of the mean ε", "lowest_plasmon_eV": 4.18, "interband_onset_eV": null, "width_of_clear_window_above_plasmon_eV": 0.0, "reflectance_percent": {"450 nm": 53, "550 nm": 58, "633 nm": 55, "650 nm": 56}, "permittivity_at_633_nm": {"ε1": -5.0, "ε2": 8.9}, "dip_in_reflectance": {"wavelength_nm": 430, "reflectance_percent": 47}, "interband_ε2": {"0.5 eV": 44, "0.75 eV": 43, "1 eV": 25, "1.25 eV": 16, "1.5 eV": 12, "2 eV": 8.8, "3 eV": 4.3, "5 eV": 2.4}, "plasmonic_quality_−ε1/ε2_at_633_nm": 0.56, "colour_CIELAB": {"L*": 80, "a*": -5, "b*": 5, "C*": 7}, "sunlight_absorbed_by_an_opaque_piece_percent": 39, "daylight_through_a_10_nm_film_percent": 47, "width_of_hyperbolic_range_eV": 0.0, "absorption_of_a_small_sphere_in_water_um2_per_um3": {"400 to 700 nm": 47, "700 to 1350 nm": 9.2}, "mean_interband_ε2_from_800_to_2500_nm": 27}, "structure": {"cell": {"a": 6.238, "c": 5.922}, "sites": [["Ba", "1a", 0, 0, 0], ["Sr", "2e", 0, 0.5, 0.5], ["Ca", "1c", 0.5, 0.5, 0], ["Au", "1d", 0.5, 0.5, 0.5]], "relaxed_in": "r²SCAN", "starting_structure": "a calculated one from the Alexandria database"}, "ground_state": {"method": "r²SCAN", "program": "dft", "energy_above_hull_meV_per_atom": 27, "magnetic_order": "none"}, "notes_on_the_results": {"notes": ["The free electrons' plasma energy is 2.55 eV (2.5 across c and 2.7 along c). With the transitions between bands, the lowest plasmon lies at 4.18 eV, where the mean ε₁ rises through zero and ε₂, with the free electrons' part, is 1.0. By axis, the lowest plasmons are: 4.14 eV across c and 4.23 eV along c.", "Up to 8 eV, the mean ε₂ of the transitions between bands has a local peak of 2.8 at 5.3 eV. It is already over 1 at 0.3 eV, the lowest energy that is looked at, so no onset is given. But it falls under 1 higher up. Counting only energies below 5 eV, it stays there longest from 3.87 eV, and that stretch ends at 4.15 eV. It is over 1 at the plasmon, so no clear window, in which it would stay under 1, opens there.", "At 633 nm, by axis, ε is −4.0 + 9.2i across c and −7.0 + 8.3i along c. Depending on the polarisation, it reflects 52% across c and 62% along c, a contrast of 10 points.", "Between 0.5 and 5 eV, a small sphere of it in water absorbs with its most prominent peak at 3.47 eV, where its cross-section for each volume is 148 μm² per μm³ and ε is −3.1 + 2.2i for the polarisation that absorbs most. The sphere's plasmon needs ε₁ near −3.5 and a small ε₂.", "From 7.26 eV to 8 eV, the highest that is looked at, ε₁ is negative for one polarisation and positive for another, and that is the widest of several such stretches. But to count as hyperbolic it has to be larger in size than ε₂ in both, and no such range is 0.05 eV wide. Within that stretch it comes nearest at 7.88 eV, where ε is 0.10 + 0.85i across c and −0.09 + 0.73i along c."]}, "run_times": {"this_property": ["r²SCAN single point with independent-particle optics (5 atoms, 250 k-points, 110 bands, k·p interpolation between the k-points): 62 s on 4 vCPUs (AMD EPYC)."]}}